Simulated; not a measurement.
{"what": "the O 1s, Si 2p and N 1s XPS lines at a defect", "defect": "interstitial O", "place": "0.5 Å into the amorphous Si₃N₄ from interface 1, Si₃N₄ under SiO₂", "stack": "SiO₂ on Si₃N₄", "series": ["XPS lines: interstitial O in a stack of SiO₂ on Si₃N₄, by its depth at interface 1, Si₃N₄ under SiO₂"], "model": "The clean cell has 264 atoms and is 11.3 × 11.3 Å in the plane. It repeats 14 Å of amorphous Si₃N₄ and 12 Å of amorphous SiO₂, with no vacuum. The two glasses are one small, fully bonded network, of about 2.8 g/cm³ in the nitride and 2.3 in the oxide. 7% of the nitride's atoms are H, which its band edges and permittivity leave out. The cell is one of 48 networks that were annealed by switching bonds under a model of springs, with 11 H atoms on chosen sorts of site. The learned potential PET-MAD relaxed the lowest, and r²SCAN chose among eight for a low energy, a clean gap and a usual density. The cell was aged until 47 anneals and pushes with PET-MAD proposed nothing that r²SCAN put 0.01 eV lower. r²SCAN then relaxed its atoms and its period. A real interface has many local structures, and this is only one.", "method": "XPS binding energies by ΔSCF in VASP 6.6.1, with plane waves to 420 eV and PAW potentials, in the screened hybrid HSE06, the meta-GGA r²SCAN and the GGA PBEsol, each self-consistent. A binding energy is the total energy with one core electron taken from one atom, less the ground state's, with the atoms held. The valence electrons relax about the hole. The hole is spherical and has no spin, and the other core electrons are frozen, so there are no multiplets, spin–orbit splittings, satellites or widths. The structures were relaxed beforehand in our DFT code's HSE06. The runs have the one k-point (¼, ¼, ¼). The electron leaves the cell, and the hole's periodic images are removed by this study's own solution of Komsa and Pasquarello's model, with the layers' calculated optical permittivities. That leaves a lone hole at its nearest interface, with the thick layer on each side going on for ever, and with any layer of under 8.5 Å between them as it is. No layer has free carriers. The defect has the lowest form that a search found near its site, from starts that were built by rule or proposed by learned potentials. It's named as it was built, and its bonds show what it became. Only a few of the added and near atoms have a hole. Most near ones were picked for a bond to an added atom or for the largest change of their potential in our DFT code, so they aren't typical. Each charge has the spin that a search for lower electronic states found in our DFT code, and keeps it with the hole. Of the charges that stayed at the defect, those given are up to three that HSE06 has lowest as the Fermi level crosses the gap of amorphous Si₃N₄, with the one at its top, and the neutral one of a bare O vacancy. None under −4 was tried, and those over +4 only for some impurities and added protons. The defect's own images are removed by that model too, with static permittivities, and its cell is lined up with the clean stack at the far atoms. The PAW files are H, N, O and Si_GW. VASP's warning from BRMIX comes once, as a charged cell's run starts from neutral atoms' densities, and is harmless there. Where mixing didn't settle, a run went on by direct minimisation, and any error from FEXCP is that first try's.", "known_errors": "Against measurements, this study's HSE06 values (r²SCAN's at metals) were off on average by 0.32 eV (28.4%) in 55 shifts of atoms at interfaces or defects (with the right sign in 50 of the 51 of 0.3 eV or more), 0.33 eV (12.1%) in 16 shifts between layers (with the right sign in 16 of the 16 of 0.3 eV or more) and 0.42 eV (42% of a typical shift of 1 eV) in 38 lines counted from another element's or from a metal's Fermi level. Our marks are 25% with nine right signs in ten for each of the first two groups, and 0.5 eV for the third. By those, the first misses. Without GeO₂'s values, whose miss led us to change Ge's PAW file, the first group was 0.29 eV (26.6%) off, and the first misses. 49 more measured values have no calculated one. A measured peak's assignment to a bonding is itself often inferred, and some were measured on another shell, as Ga's and Ge's 3d. Of the shifts in the first two groups, O's 12 were 0.50 eV (32.1%) off; Si's 36 were 0.20 eV (10.8%) off. As a test of the frozen core, HSE06's shifts between gas molecules were set against all-electron ΔSCF in PySCF: O 1s was, on average over 15 shifts, 0.02 eV (1%) off; Si 2p was, on average over 5 shifts, 0.26 eV (12%) too large; N 1s was, on average over 5 shifts, 0.07 eV (2%) off. In r²SCAN, a cell of twice the area moved six shifts in three clean stacks by up to 0.04 eV (4% of a shift of 1 eV), and a 4 × 4 mesh of k-points by up to 0.01. A shift between two layers includes this model's interface dipole. Its error can only be judged from the band offsets, which have the functional's own error too. In our DFT code's HSE06 its barrier for holes from amorphous Si₃N₄ into amorphous SiO₂, as a mean over its interfaces, is 0.28 eV (11%) under one laboratory's measurement. Over this study's defects the size checks average 0.02, 0.03 and 0.07 eV at charges 0, ±1 and ±2 (about 9, 3 and 6% of the initial-state changes), though far-reaching forms have none. At ±3 and ±4, where few have one, the correction for the defect's images averages 0.4 eV (25%). No higher charge has one, so those are the least sure. ", "notes": ["With the defect in charge −2, the added atom has displaced one of the stack's own, which leaves O235 as the interstitial, and the place and centre given are O235's.", "An unpaired electron splits the lines of the atoms that it lies on, and the values are of the mean.", "No value is given where a run didn't converge or gave no result. That is so in HSE06 for O265 in charge +1.", "No value is given where the hole pulls an empty level under the filled ones, and draws electrons into it, which sudden photoemission need not do. That is so in r²SCAN and PBEsol for O265 in charge +1, Si122 in charge +1 and N28 in charge +1.", "No value is given where it wasn't run, as r²SCAN's hole had drawn electrons into an empty level. That is so in HSE06 for N28 in charge +1."], "conventions": "A shift is positive where the binding energy is higher, and counts from a layer's mean line in the clean stack: O 1s from that of the amorphous SiO₂ and Si 2p and N 1s from that of the amorphous Si₃N₄. A mean line is that of the layer's regular inner atoms, with their mean initial state and the mean screening of up to three of them. A shift's initial-state part is that of the core's Kohn–Sham level in the ground state, and its final-state part is the rest, which comes from how the hole is screened. Each binding energy is calculated as a difference from the same line in a gas, and put on an absolute scale by the measured O 1s at 539.9 eV in H₂O (as given in Huang, J. Chem. Theory Comput., 20, 7990, 2024), Si 2p at 107.3 eV in SiH₄ (as given in Ozaki, arXiv:1607.05544, 2016) and N 1s at 405.56 eV in NH₃ (as given in Huang, J. Chem. Theory Comput., 20, 7990, 2024). A shift uses no measured value. The valence edge of amorphous Si₃N₄ is its bulk's, at the layer's middle in the clean stack, in each functional's own bands, and a crystal's includes spin–orbit coupling. Its distance from this cell's last filled level is our DFT code's, with r²SCAN's for PBEsol. A measurement from the Fermi level is higher by that level's height over the edge. An IAO charge is an atom's charge in our DFT code's intrinsic atomic orbitals, in HSE06, without the hole. Atoms keep their numbers in the clean stack. A depth counts from the plane that divides two layers, which an interface's own atoms can lie on either side of. Both interfaces are Si₃N₄ under SiO₂. Added atoms follow the last. A change is an atom's binding energy with the defect, less its own in the clean stack. Places in Å count from the defect's centre, with z across the layers. A size check is what a cell of twice the area, relaxed again, would add to a line's initial-state part, going by the potential at that atom in our DFT code's HSE06. The values don't include it.", "mean_lines_of_the_clean_stack": [{"line": "Si 2p", "layer": "amorphous Si₃N₄", "inner_atoms": 32, "of_which_a_hole_counts_in_the_mean": 3, "shift_eV": "the zero", "Si 2p binding energy from the valence edge of amorphous Si₃N₄, eV": {"HSE06": 100.42, "r²SCAN": 100.98, "PBEsol": 101.09}, "standard_deviation_of_their_initial_state_shifts_in_PBEsol_eV": 0.3, "slope_of_the_layer's_initial_state_shifts_along_z_in_PBEsol_eV_per_nm": 0.0, "part of the line that is screening by the other layers, in the continuum model, eV": 0.04}, {"line": "N 1s", "layer": "amorphous Si₃N₄", "inner_atoms": 42, "of_which_a_hole_counts_in_the_mean": 3, "shift_eV": "the zero", "N 1s binding energy from the valence edge of amorphous Si₃N₄, eV": {"HSE06": 395.91, "r²SCAN": 396.47, "PBEsol": 396.85}, "standard_deviation_of_their_initial_state_shifts_in_PBEsol_eV": 0.38, "slope_of_the_layer's_initial_state_shifts_along_z_in_PBEsol_eV_per_nm": 0.0, "part of the line that is screening by the other layers, in the continuum model, eV": 0.05}, {"line": "Si 2p", "layer": "amorphous SiO₂", "inner_atoms": 17, "of_which_a_hole_counts_in_the_mean": 3, "shift_eV": {"HSE06": 1.57, "r²SCAN": 1.61, "PBEsol": 1.51}, "Si 2p binding energy from the valence edge of amorphous Si₃N₄, eV": {"HSE06": 101.99, "r²SCAN": 102.59, "PBEsol": 102.6}, "standard_deviation_of_their_initial_state_shifts_in_PBEsol_eV": 0.21, "slope_of_the_layer's_initial_state_shifts_along_z_in_PBEsol_eV_per_nm": 0.02, "part of the line that is screening by the other layers, in the continuum model, eV": -0.1}, {"line": "O 1s", "layer": "amorphous SiO₂", "inner_atoms": 36, "of_which_a_hole_counts_in_the_mean": 3, "shift_eV": "the zero", "O 1s binding energy from the valence edge of amorphous Si₃N₄, eV": {"HSE06": 530.97, "r²SCAN": 531.64, "PBEsol": 531.89}, "standard_deviation_of_their_initial_state_shifts_in_PBEsol_eV": 0.14, "slope_of_the_layer's_initial_state_shifts_along_z_in_PBEsol_eV_per_nm": 0.02, "part of the line that is screening by the other layers, in the continuum model, eV": -0.1}], "the_same_atoms_in_the_clean_stack": [{"atom": "Si122", "place": "0.4 Å into the amorphous SiO₂ from interface 1", "bonds_angstrom": {"O246": 1.6, "O235": 1.608, "O262": 1.619, "N73": 1.688}, "iao_charge": 1.72, "Si 2p shift, eV": {"HSE06": 0.67, "r²SCAN": 0.7, "PBEsol": 0.64}, "parts_of_PBEsol's_shift_eV": {"initial_state": -0.02, "final_state": 0.66}}, {"atom": "N28", "place": "2.9 Å into the amorphous Si₃N₄ from interface 1", "bonds_angstrom": {"Si111": 1.715, "Si94": 1.715, "Si128": 1.751}, "bond_angles_degrees": [89, 121, 130], "iao_charge": -1.13, "N 1s shift, eV": {"HSE06": -0.09, "r²SCAN": -0.09, "PBEsol": -0.08}, "parts_of_PBEsol's_shift_eV": {"initial_state": -0.24, "final_state": 0.16}}], "with_the_defect": [{"charge": "+1", "net_spin_moment_mu_B": 1, "hirshfeld_spins_in_dft's_HSE06": {"N28": 0.36, "N33": 0.38}, "Fermi levels at which our DFT code's HSE06 has it lowest of the charges that stayed at the defect, in eV over the valence edge of amorphous Si₃N₄ where that layer comes nearest, in a gap of 4.44 eV": [0.0], "place": "0.6 Å into the amorphous Si₃N₄ from interface 1", "new_bonds_angstrom": {"N28–N33": 1.33, "Si94–O265": 1.62, "Si109–O265": 1.62}, "broken_bonds_angstrom": {"N28–Si94": 2.7, "N33–Si109": 3.15}, "atoms_with_a_hole": [{"atom": "O265", "which": "added", "place": "0.6 Å into the amorphous Si₃N₄ from interface 1", "bonds_angstrom": {"Si94": 1.615, "Si109": 1.618}, "bond_angles_degrees": [127], "iao_charge": -0.89, "size_check_eV": 0.04}, {"atom": "Si122", "which": "4.2 Å from the defect's centre", "place": "0.4 Å into the amorphous SiO₂ from interface 1", "bonds_angstrom": {"O246": 1.595, "O235": 1.607, "O262": 1.62, "N73": 1.694}, "iao_charge": 1.73, "Si 2p shift, eV": {"HSE06": 0.99}, "change_eV": {"HSE06": 0.32}, "size_check_eV": -0.03}, {"atom": "N28", "which": "3.4 Å from the defect's centre", "place": "3.0 Å into the amorphous Si₃N₄ from interface 1", "bonds_angstrom": {"N33": 1.327, "Si111": 1.779, "Si128": 1.816}, "bond_angles_degrees": [92, 114, 128], "iao_charge": -0.54, "size_check_eV": 0.06}], "near_atoms_angstrom": {"O265": [0.0, 0.0, 0.0], "Si94": [-1.29, 0.75, -0.63], "Si109": [1.47, 0.64, 0.25], "N33": [-0.49, 1.16, -2.17], "O264": [2.47, -0.5, -0.28], "O229": [1.51, 0.95, 1.81], "H95": [-2.36, -0.2, -0.93], "N82": [-1.69, 2.14, 0.22], "N72": [2.1, 2.02, -0.64], "H83": [-1.1, 2.96, 0.13], "O235": [1.31, -2.84, 1.1], "Si151": [0.26, -0.01, -3.33], "N28": [-0.06, 2.41, -2.37], "N10": [1.73, -0.89, -2.99], "Si161": [2.99, -0.8, -1.79], "O214": [-0.55, 0.05, 3.7], "Si110": [-2.83, 2.14, 1.51], "Si122": [0.25, -4.05, 1.03]}, "PBEsol's initial-state changes of the near atoms' lines, with no hole, eV": {"Si94 2p": 0.83, "Si109 2p": 0.51, "N33 1s": 2.69, "O264 1s": 0.4, "O229 1s": 0.21, "N82 1s": 0.44, "N72 1s": 0.7, "O235 1s": 0.24, "Si151 2p": 0.61, "N28 1s": 2.89, "N10 1s": 0.87, "Si161 2p": 0.56, "O214 1s": 0.24, "Si110 2p": 0.31}}, {"charge": "0", "net_spin_moment_mu_B": 0, "Fermi levels at which our DFT code's HSE06 has it lowest of the charges that stayed at the defect, in eV over the valence edge of amorphous Si₃N₄ where that layer comes nearest, in a gap of 4.44 eV": [0.3, 1.63], "place": "0.5 Å into the amorphous Si₃N₄ from interface 1", "new_bonds_angstrom": {"N28–N33": 1.43, "Si94–O265": 1.63, "Si109–O265": 1.61}, "broken_bonds_angstrom": {"N28–Si94": 2.69, "N33–Si109": 3.09}, "atoms_with_a_hole": [{"atom": "O265", "which": "added", "place": "0.5 Å into the amorphous Si₃N₄ from interface 1", "bonds_angstrom": {"Si109": 1.613, "Si94": 1.631}, "bond_angles_degrees": [123], "iao_charge": -0.91, "O 1s shift, eV": {"HSE06": -0.72, "r²SCAN": -0.74, "PBEsol": -0.74}, "parts_of_PBEsol's_shift_eV": {"initial_state": -0.27, "final_state": -0.47}, "size_check_eV": 0.01}, {"atom": "Si122", "which": "4.2 Å from the defect's centre", "place": "0.4 Å into the amorphous SiO₂ from interface 1", "bonds_angstrom": {"O246": 1.599, "O235": 1.607, "O262": 1.618, "N73": 1.69}, "iao_charge": 1.73, "Si 2p shift, eV": {"HSE06": 0.65, "r²SCAN": 0.68, "PBEsol": 0.62}, "parts_of_PBEsol's_shift_eV": {"initial_state": -0.05, "final_state": 0.67}, "change_eV": {"HSE06": -0.02, "r²SCAN": -0.02, "PBEsol": -0.02}, "parts_of_PBEsol's_change_eV": {"initial_state": -0.02, "final_state": 0.0}, "size_check_eV": 0.0}, {"atom": "N28", "which": "3.5 Å from the defect's centre", "place": "3.0 Å into the amorphous Si₃N₄ from interface 1", "bonds_angstrom": {"N33": 1.428, "Si111": 1.722, "Si128": 1.742}, "bond_angles_degrees": [92, 111, 124], "iao_charge": -0.75, "N 1s shift, eV": {"HSE06": 1.05, "r²SCAN": 1.04, "PBEsol": 1.03}, "parts_of_PBEsol's_shift_eV": {"initial_state": 0.84, "final_state": 0.19}, "change_eV": {"HSE06": 1.13, "r²SCAN": 1.12, "PBEsol": 1.11}, "parts_of_PBEsol's_change_eV": {"initial_state": 1.08, "final_state": 0.03}, "size_check_eV": 0.03}], "near_atoms_angstrom": {"O265": [0.0, 0.0, 0.0], "Si109": [1.48, 0.62, 0.09], "Si94": [-1.22, 0.71, -0.82], "H95": [-2.28, -0.28, -1.0], "O229": [1.65, 0.92, 1.66], "O264": [2.47, -0.53, -0.45], "N33": [-0.42, 1.09, -2.29], "N82": [-1.66, 2.13, 0.01], "N72": [2.16, 2.0, -0.77], "H83": [-1.18, 2.98, -0.24], "O235": [1.35, -2.87, 0.95], "Si151": [0.32, 0.01, -3.41], "N28": [-0.04, 2.45, -2.49], "O214": [-0.48, 0.05, 3.54], "Si161": [3.04, -0.82, -1.95], "Si110": [-2.75, 2.13, 1.32], "N10": [1.8, -0.92, -3.16], "Si122": [0.3, -4.09, 0.85]}, "PBEsol's initial-state changes of the near atoms' lines, with no hole, eV": {"Si109 2p": -0.05, "Si94 2p": -0.15, "O229 1s": -0.36, "O264 1s": -0.07, "N33 1s": 0.74, "N82 1s": -0.32, "N72 1s": 0.14, "O235 1s": -0.04, "Si151 2p": -0.32, "N28 1s": 1.08, "O214 1s": -0.07, "Si161 2p": 0.09, "Si110 2p": -0.14, "N10 1s": 0.24}}, {"charge": "−2", "net_spin_moment_mu_B": 0, "Fermi levels at which our DFT code's HSE06 has it lowest of the charges that stayed at the defect, in eV over the valence edge of amorphous Si₃N₄ where that layer comes nearest, in a gap of 4.44 eV": [1.85, 4.44], "place": "1.1 Å into the amorphous Si₃N₄ from interface 1", "new_bonds_angstrom": {"Si122–O265": 1.66, "Si181–O265": 1.59, "Si188–O235": 1.63}, "broken_bonds_angstrom": {"Si181–O235": 3.27}, "atoms_with_a_hole": [{"atom": "O265", "which": "added, and now on one of the stack's own sites", "place": "0.8 Å into the amorphous SiO₂ from interface 1", "bonds_angstrom": {"Si181": 1.591, "Si122": 1.664}, "bond_angles_degrees": [124], "iao_charge": -0.93, "O 1s shift, eV": {"HSE06": -2.44, "r²SCAN": -2.43, "PBEsol": -2.33}, "parts_of_PBEsol's_shift_eV": {"initial_state": -2.03, "final_state": -0.3}, "size_check_eV": -0.08}, {"atom": "Si122", "which": "bonded to the added O", "place": "0.2 Å into the amorphous SiO₂ from interface 1", "bonds_angstrom": {"O265": 1.664, "O262": 1.693, "N73": 1.712, "O246": 1.725, "O235": 1.786}, "iao_charge": 1.68, "Si 2p shift, eV": {"HSE06": -1.43, "r²SCAN": -1.36, "PBEsol": -1.34}, "parts_of_PBEsol's_shift_eV": {"initial_state": -1.82, "final_state": 0.48}, "change_eV": {"HSE06": -2.1, "r²SCAN": -2.06, "PBEsol": -1.98}, "parts_of_PBEsol's_change_eV": {"initial_state": -1.8, "final_state": -0.18}, "size_check_eV": 0.0}, {"atom": "N28", "which": "5.3 Å from the defect's centre", "place": "2.9 Å into the amorphous Si₃N₄ from interface 1", "bonds_angstrom": {"Si111": 1.707, "Si94": 1.711, "Si128": 1.765}, "bond_angles_degrees": [89, 122, 130], "iao_charge": -1.13, "N 1s shift, eV": {"HSE06": -0.91, "r²SCAN": -0.9, "PBEsol": -0.84}, "parts_of_PBEsol's_shift_eV": {"initial_state": -1.02, "final_state": 0.18}, "change_eV": {"HSE06": -0.83, "r²SCAN": -0.81, "PBEsol": -0.75}, "parts_of_PBEsol's_change_eV": {"initial_state": -0.78, "final_state": 0.03}, "size_check_eV": -0.09}], "near_atoms_angstrom": {"O235": [0.0, 0.0, 0.0], "Si188": [-0.82, -0.96, -1.04], "Si122": [-1.22, -0.04, 1.3], "N73": [-2.25, -0.5, 0.01], "O265": [-0.58, 1.35, 1.96], "O262": [-0.5, -1.38, 2.05], "N23": [1.14, -1.12, -2.1], "N61": [-0.53, -2.61, -0.37], "Si102": [0.21, -2.49, 1.16], "N15": [2.27, 1.46, -1.01], "O255": [1.79, -2.22, 0.89], "N62": [-1.62, -0.7, -2.59], "Si127": [2.16, 0.21, -2.27], "Si181": [0.72, 1.39, 2.87], "O248": [2.03, 1.75, 1.94], "Si169": [2.96, 1.48, 0.6], "O264": [0.77, 3.39, 0.09], "N28": [-1.84, -4.64, -1.77]}, "PBEsol's initial-state changes of the near atoms' lines, with no hole, eV": {"O235 1s": -2.92, "Si188 2p": -2.34, "Si122 2p": -1.8, "N73 1s": -2.92, "O262 1s": -1.92, "N23 1s": -2.21, "N61 1s": -1.49, "Si102 2p": -1.5, "N15 1s": -1.1, "O255 1s": -1.3, "N62 1s": -1.11, "Si127 2p": -1.27, "Si181 2p": -1.44, "O248 1s": -1.07, "Si169 2p": -0.92, "O264 1s": -0.78}}], "agreement_of_the_functionals_on_the_changes": {"margin": 0.1, "all methods": {"on_each_atom's_sign": {"agree": 3, "disagree": 0, "too_close_to_tell": 1}, "on_each_pair's_order": {"agree": 6, "disagree": 0}}, "r²SCAN against HSE06": {"on_each_atom's_sign": {"agree": 3, "disagree": 0, "too_close_to_tell": 1}, "on_each_pair's_order": {"agree": 6, "disagree": 0}, "mean_difference": 0.0125, "mean_absolute_difference_as_percent_of_the_mean_size": 1.7, "mean_absolute_difference_in_changes_between_atoms_as_percent_of_their_mean_size": 1.6}, "PBEsol against HSE06": {"on_each_atom's_sign": {"agree": 3, "disagree": 0, "too_close_to_tell": 1}, "on_each_pair's_order": {"agree": 6, "disagree": 0}, "mean_difference": 0.045, "mean_absolute_difference_as_percent_of_the_mean_size": 5.4, "mean_absolute_difference_in_changes_between_atoms_as_percent_of_their_mean_size": 4.8}}, "median minutes for one hole on 32 CPUs, with each functional starting from the last one's orbitals": {"PBEsol": 3.5, "r²SCAN": 4.1, "HSE06": 16.8}, "run_times": ["single points of the ground state in VASP, in PBEsol, then r²SCAN, then HSE06, 4 runs (264 to 265 atoms): 1,672 to 3,358 s each on 32 vCPUs (AMD EPYC, Intel Xeon).", "single points with a core hole in VASP, in PBEsol, then r²SCAN, then HSE06, 22 runs (264 to 265 atoms): 1,031 to 13,658 s each on 32 vCPUs (AMD EPYC, Intel Xeon).", "single points with a core hole in VASP, in PBEsol, then r²SCAN (265 atoms): 1,249 s on 32 vCPUs (AMD EPYC)."]}